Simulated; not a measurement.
{"formula": "NiPt", "space_group": "P2/m", "property": "relaxed structure and formation energy", "method": {"name": "r²SCAN", "program": "dft", "known_error": "On magnetic metals in our tests, it missed measured formation enthalpies by 0.08 eV per atom and volumes by 2% on average. Its competing phases and elements may have used one too. Put on one zero, their energies agreed within 0.13 meV per atom in nine of ten, but about one magnetic run in fifty ended in another state."}, "notes": ["A learned potential took the relaxation's first steps, and DFT finished it. No distortion of lower symmetry was looked for, except any that an order of spins or orbitals brings, so the crystal may be unstable against one.", "The values with spin–orbit coupling rest on a further run, with no atom moved and the spins started along c. All the others leave it out.", "The hull is built from a list of measured and predicted phases of these elements, in the same method. Most of those were relaxed by a learned potential and then loosely by DFT, which in a few left the potential's cell as it was.", "In our tests the cohesive energies of 22 transition metals missed by 0.4 eV per atom on average, and a compound carries its elements' errors in proportion.", "The states at the Fermi level are averaged over about 0.1 eV.", "A label such as Ni1 counts that element's sites, in the structure's order.", "The formation energy is relative to ferromagnetic fcc Ni and fcc Pt.", "r²SCAN can give a metal moments that are too large, or that the real one lacks, and can choose the wrong order."], "values": {"formation_energy_eV_per_atom": -0.103, "energy_above_hull_meV_per_atom": 29, "cohesive_energy_eV_per_atom": 5.27, "band_gap_eV": 0.0, "states_at_fermi_level_per_eV_per_atom": 0.67, "unenhanced_sommerfeld_coefficient_mJ_per_K2_per_mol_of_atoms": 1.58, "density_g_per_cm3": 15.96, "volume_Å3_per_atom": 13.2, "magnetic_order": "ferromagnetic", "kind_of_order_is_decided_in_this_method": true, "net_moment_μB_per_formula_unit": 1.18, "formation_energy_with_spin_orbit_eV_per_atom": -0.094, "band_gap_with_spin_orbit_eV": 0.0, "states_at_fermi_level_with_spin_orbit_per_eV_per_atom": 0.75, "dimensions_of_bonding": 3, "is_polar": false, "nearest_neighbours_Å": {"Ni–Pt": 2.55}, "neighbours": {"Ni1": "6 Pt (2 at 2.60 and 4 at 2.65 Å) and 6 Ni (4 at 2.65 and 2 at 2.70 Å) [cuboctahedron]", "Ni2": "8 Pt at 2.62 Å and 4 Ni (2 at 2.70 and 2 at 2.73 Å) [cuboctahedron]", "Ni3": "7 Pt (2 at 2.55, 4 at 2.65 and 1 at 2.68 Å) and 5 Ni (2 at 2.55, 2 at 2.70 and 1 at 2.73 Å) [cuboctahedron]", "Ni4": "5 Pt (3 at 2.55 and 2 at 2.60 Å) and 7 Ni at 2.55 to 2.73 Å [cuboctahedron]", "Pt1": "6 Ni (2 at 2.55, 3 at 2.60 and 1 at 2.68 Å) and 6 Pt (2 at 2.70, 2 at 2.78 and 2 at 2.80 Å) [cuboctahedron]", "Pt2": "7 Ni (3 at 2.55, 2 at 2.62 and 2 at 2.65 Å) and 5 Pt (2 at 2.70, 1 at 2.77 and 2 at 2.80 Å) [cuboctahedron]", "Pt3": "6 Ni (2 at 2.62 and 4 at 2.65 Å) and 6 Pt at 2.66 to 2.78 Å [cuboctahedron]"}, "lowest_mixture_of_other_formulas": [{"formula": "Ni4Pt3", "space_group": "Immm", "share_of_atoms": 0.636, "formation_energy_eV_per_atom": -0.113, "structure_is_from": "Alexandria"}, {"formula": "Ni3Pt5", "space_group": "P4/mmm", "share_of_atoms": 0.364, "formation_energy_eV_per_atom": -0.125, "structure_is_from": "Alexandria"}], "energy_above_that_mixture_meV_per_atom": 14}, "measured": ["Measured on Pt0.5Ni0.5 (alloy, disordered fcc, Fm-3m): Sommerfeld coefficient 12.81 mJ/(K²·mol of atoms) (polycrystal, disordered, low-temperature specific heat).", "Measured on Pt0.5Ni0.5 (alloy, disordered fcc, Fm-3m): band gap 0 eV (a metal, no gap).", "Measured on NiPt (P4/mmm): formation enthalpy -19 kJ/mol (298 K, calorimetry).", "Measured on Ni0.5Pt0.5 (alloy, Fm-3m): saturation moment per atom 0.22 μB (average moment per atom).", "Measured on NiPt (disordered, Fm-3m): saturation moment per atom 0.25 μB (disordered, vibrating sample magnetometer)."], "structure": {"cell": {"a": 6.482, "b": 2.703, "c": 9.047, "beta": 91.53}, "sites": [["Ni", "1a", 0, 0, 0], ["Ni", "1c", 0, 0, 0.5], ["Ni", "2m", 0.3384, 0, 0.3275], ["Ni", "2n", 0.3324, 0.5, 0.088], ["Pt", "2m", 0.3351, 0, 0.8485], ["Pt", "2n", 0.0193, 0.5, 0.2522], ["Pt", "2n", 0.3309, 0.5, 0.5797]], "relaxed_in": "r²SCAN", "before_relaxation": {"source": "a calculated one from the Alexandria database", "space_group": "P2/m", "cell": {"a": 6.53, "b": 2.71, "c": 9.146, "beta": 91.21}, "sites": [["Ni", "1a", 0, 0, 0], ["Ni", "1c", 0, 0, 0.5], ["Ni", "2m", 0.3373, 0, 0.3282], ["Ni", "2n", 0.3289, 0.5, 0.0873], ["Pt", "2m", 0.3406, 0, 0.8463], ["Pt", "2n", 0.0143, 0.5, 0.2493], ["Pt", "2n", 0.3288, 0.5, 0.5779]]}}, "notes_on_the_results": {"notes": ["The crystal lies 29 meV per atom above another structure of this formula, one from the Materials Project in space group P4/mmm. That structure has a formation energy of −0.132 eV per atom and 13.1 Å³ per atom, and is listed with 2 atoms in its primitive cell. On its own mesh of k-points, that structure's gap is zero in r²SCAN. The Materials Project or the COD lists a sample in that space group."]}, "run_times": {"relaxation_and_ground_state": ["The learned potential PET-OMat, first guess at the structure, which DFT may not use (12 atoms): 9 s on 4 vCPUs (AMD EPYC).", "r²SCAN single point, 2 runs (12 atoms): 24 s (300 k-points, light settings) and 28 s (60 k-points, spin-polarised) on 4 vCPUs (AMD EPYC).", "r²SCAN single point, 29 runs (spin-polarised): from 18 s (12 atoms, 300 k-points, light settings) to 1.9 min (24 atoms, 162 k-points, light settings) on 16 vCPUs (AMD EPYC), summing to 32 min.", "r²SCAN relaxation, 6 runs (spin-polarised): from 39 s (12 atoms, 224 k-points, 5 steps) to 68 s (24 atoms, 270 k-points, 4 steps) on 16 vCPUs (AMD EPYC), summing to 5.2 min.", "r²SCAN single point, 9 runs (spin-polarised, light settings): from 41 s (12 atoms, 300 k-points) to 14 min (24 atoms, 144 k-points) on 16 vCPUs (AMD EPYC), summing to 42 min.", "r²SCAN single point with band energies (12 atoms, 560 k-points, bands at 374 k-points, spin-polarised): 68 s on 16 vCPUs (AMD EPYC).", "r²SCAN single point with density of states (12 atoms, 165 k-points, 1,320-point k-mesh for the density of states, spin-polarised): 27 s on 16 vCPUs (AMD EPYC).", "r²SCAN+SOC single point with density of states (12 atoms, 165 k-points, 1,320-point k-mesh for the density of states): 10 min on 16 vCPUs (AMD EPYC).", "Together these used 24 vCPU-hours."]}}